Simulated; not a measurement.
{"formula": "MgSc2Se4", "space_group": "Fd-3m", "property": "infrared spectrum", "method": {"name": "r²SCAN, from the harmonic vibrations at Γ and the Born charges", "program": "dft", "known_error": "In our tests of r²SCAN on 200 measured infrared and Raman lines of 41 crystals, half of the frequencies were within 1.6% and nine in ten within 7%, soft ones worst, but no intensity was compared with a measurement."}, "notes": ["By symmetry, the optical modes are A1g + Eg + 3T2g, seen in Raman spectra alone; 4T1u, seen in infrared spectra alone; and 2A2u + 2Eu + T1g + 2T2u, seen in neither.", "The lines are at their harmonic, transverse frequencies. Stability away from Γ wasn't calculated. Only some are described one by one, mostly the strongest. Intensities are areas, averaged over directions and for a mole of the formula as it's written. A relative one has the largest as 100, and is null where symmetry forbids the line. Only the main shares of the kinetic energy are given. A line with no motion named may still stretch bonds.", "The remaining notes are on the crystal's structure and ground state.", "The gap in r²SCAN is typically 20 to 30% too narrow, by our tests."], "caution": "The crystal's structure or ground state is in some doubt; see the notes after the results.", "structure": {"origin_choice": 2, "cell": {"a": 11.176}, "sites": [["Mg", "8a", 0.125, 0.125, 0.125], ["Sc", "16d", 0.5, 0.5, 0.5], ["Se", "32e", 0.2575, 0.2575, 0.2575]], "relaxed_in": "r²SCAN", "starting_structure": "a calculated one from the Materials Project"}, "values": {"infrared_active_lines": 4, "strongest_line_cm-1": 187, "its_intensity_km_per_mol": 2157, "total_intensity_km_per_mol": 3427, "highest_polar_longitudinal_frequency_cm-1": 320, "lines": [{"frequency_cm-1": 70, "symmetry": "T2u", "relative_intensity": null, "raman_active": false, "kinetic_energy": "Se 70%, Sc 30%"}, {"frequency_cm-1": 187, "symmetry": "T1u", "relative_intensity": 100, "raman_active": false, "kinetic_energy": "Sc 79%, Se 21%", "motion": "stretches Sc–Se"}, {"frequency_cm-1": 261, "symmetry": "T1u", "relative_intensity": 58, "raman_active": false, "kinetic_energy": "Mg 58%, Se 33%", "motion": "stretches Mg–Se"}, {"frequency_cm-1": 298, "symmetry": "A2u", "relative_intensity": null, "raman_active": false, "kinetic_energy": "Sc 91%", "motion": "stretches Sc–Se"}], "all_absorbing_lines_cm-1": [90, 187, 261, 290], "their_relative_intensities": [1, 100, 58, 0]}, "ground_state": {"method": "r²SCAN", "program": "dft", "energy_above_hull_meV_per_atom": 0, "magnetic_order": "none"}, "notes_on_the_results": {"notes": ["The Born charges, as means over directions and each element's atoms, are 2.44 for Mg, 3.57 for Sc and −2.39 for Se. A flat surface's strongest phonon polariton, at which the permittivity is −1, lies at 311 cm⁻¹.", "The remaining notes are on the crystal's structure and ground state.", "Learned potentials relaxed some other structures of this formula and put them higher, and DFT didn't calculate them, so one may still be lower."]}, "run_times": {"this_property": ["r²SCAN DFPT Γ-point phonons, permittivity and Born charges with their ground state (14 atoms, 4×4×4 k-mesh, 6×6×6 k-mesh for the field's response in a reduced basis): 8.0 min on 16 vCPUs (Intel Xeon)."]}}